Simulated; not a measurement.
{"formula": "Li4Co3Sn3Sb2O16", "space_group": "Cm", "property": "electric field gradients and quadrupole couplings", "method": {"name": "r²SCAN+U (U = 2.3 eV on Co)", "program": "dft", "known_error": "In our tests on 74 crystals, none a known magnet or with a U, 83 quadrupole couplings lay typically 10% from the measured ones, but small ones can be far off, and in four salts with nearly degenerate d orbitals Fe's Mössbauer splittings were mostly 1.6 to 3 times too large."}, "notes": ["The gradients are for atoms at rest. Vzz is the tensor's principal value of largest size. A coupling is the size of eQVzz/h, for the isotope's tabulated quadrupole moment Q (Stone, IAEA, INDC(NDS)-0833, 2021). A site's number counts its element's sites in the structure's order.", "Spin–orbit coupling is left out, which can move the gradients at and beside Sn and Sb. In our tests it moved some heavy elements' by next to nothing, and Bi's in Bi₂Se₃ by over half.", "The gradients are those of the magnetic state, whose order, uneven filling of the orbitals or slight distortion can give a site a gradient or an asymmetry that the structure's symmetry forbids. Where it makes a site's atoms differ, the largest is given. An NQR line leaves out the hyperfine field of that order, which would split it.", "The remaining notes are on the crystal's structure and ground state.", "In our tests on oxides, the gap in r²SCAN with a U missed measured ones by 0.5 eV on average, and was about as often too wide as too narrow.", "r²SCAN+U can choose the wrong magnetic order, or give one to a crystal that really has none."], "caution": "Some of these results are doubtful; see the notes after them.", "structure": {"cell": {"a": 10.64, "b": 6.082, "c": 9.657, "beta": 90.89}, "sites": [["Li", "2a", 0, 0, 0], ["Li", "2a", 0.0852, 0, 0.542], ["Li", "2a", 0.3378, 0, 0.6007], ["Li", "2a", 0.6632, 0, 0.0857], ["Co", "2a", 0.1619, 0, 0.2764], ["Co", "4b", 0.0747, 0.2593, 0.7868], ["Sn", "2a", 0.8222, 0, 0.7794], ["Sn", "4b", 0.4058, 0.2483, 0.2884], ["Sb", "2a", 0.3194, 0, 0.0043], ["Sb", "2a", 0.6517, 0, 0.5126], ["O", "2a", 0.1584, 0, 0.9083], ["O", "2a", 0.3277, 0, 0.3968], ["O", "2a", 0.4725, 0, 0.1532], ["O", "2a", 0.512, 0, 0.6424], ["O", "2a", 0.6654, 0, 0.8885], ["O", "2a", 0.8119, 0, 0.3919], ["O", "2a", 0.9877, 0, 0.1889], ["O", "2a", 0.9894, 0, 0.6944], ["O", "4b", 0.0753, 0.2511, 0.4009], ["O", "4b", 0.2342, 0.276, 0.6368], ["O", "4b", 0.2558, 0.2224, 0.1485], ["O", "4b", 0.4036, 0.2455, 0.9065]], "relaxed_in": "r²SCAN+U (U = 2.3 eV on Co)", "starting_structure": "a calculated one from the Alexandria database"}, "values": {"sites": {"Li1": {"Vzz_1e21_V_per_m2": -0.139, "asymmetry": 0.21, "isotope": "7Li", "quadrupole_coupling_size_MHz": 0.135, "highest_NQR_line_MHz": 0.068}, "Li2": {"Vzz_1e21_V_per_m2": -0.183, "asymmetry": 0.94, "isotope": "7Li", "quadrupole_coupling_size_MHz": 0.177, "highest_NQR_line_MHz": 0.1}, "Li3": {"Vzz_1e21_V_per_m2": 0.126, "asymmetry": 0.91, "isotope": "7Li", "quadrupole_coupling_size_MHz": 0.122, "highest_NQR_line_MHz": 0.069}, "Li4": {"Vzz_1e21_V_per_m2": 0.069, "asymmetry": 1.0, "isotope": "7Li", "quadrupole_coupling_size_MHz": 0.067, "highest_NQR_line_MHz": 0.039}, "Co1": {"Vzz_1e21_V_per_m2": 10.7, "asymmetry": 0.59, "isotope": "59Co", "quadrupole_coupling_size_MHz": 109, "highest_NQR_line_MHz": 22.5}, "Co2": {"Vzz_1e21_V_per_m2": -11.7, "asymmetry": 0.67, "isotope": "59Co", "quadrupole_coupling_size_MHz": 119, "highest_NQR_line_MHz": 24.2}, "Sn1": {"Vzz_1e21_V_per_m2": -20.7, "asymmetry": 0.21}, "Sn2": {"Vzz_1e21_V_per_m2": -8.86, "asymmetry": 0.71}, "Sb1": {"Vzz_1e21_V_per_m2": 1.84, "asymmetry": 0.49, "Vzz_axis": "at 74° to its shortest bond (to O)", "isotope": "121Sb", "quadrupole_coupling_size_MHz": 24.1, "highest_NQR_line_MHz": 6.95}, "Sb2": {"Vzz_1e21_V_per_m2": 0.84, "asymmetry": 0.96, "Vzz_axis": "along b", "isotope": "121Sb", "quadrupole_coupling_size_MHz": 11.1, "highest_NQR_line_MHz": 2.95}, "O1": {"Vzz_1e21_V_per_m2": 10.5, "asymmetry": 0.32, "isotope": "17O", "quadrupole_coupling_size_MHz": 6.52, "highest_NQR_line_MHz": 1.92}, "O2": {"Vzz_1e21_V_per_m2": -5.06, "asymmetry": 0.61, "isotope": "17O", "quadrupole_coupling_size_MHz": 3.13, "highest_NQR_line_MHz": 0.884}, "O3": {"Vzz_1e21_V_per_m2": -4.15, "asymmetry": 0.99, "isotope": "17O", "quadrupole_coupling_size_MHz": 2.57, "highest_NQR_line_MHz": 0.68}, "O4": {"Vzz_1e21_V_per_m2": 8.46, "asymmetry": 0.19, "isotope": "17O", "quadrupole_coupling_size_MHz": 5.24, "highest_NQR_line_MHz": 1.56}, "O5": {"Vzz_1e21_V_per_m2": 5.04, "asymmetry": 0.31, "isotope": "17O", "quadrupole_coupling_size_MHz": 3.12, "highest_NQR_line_MHz": 0.92}, "O6": {"Vzz_1e21_V_per_m2": -10.5, "asymmetry": 0.64, "isotope": "17O", "quadrupole_coupling_size_MHz": 6.51, "highest_NQR_line_MHz": 1.83}, "O7": {"Vzz_1e21_V_per_m2": -5.14, "asymmetry": 0.46, "isotope": "17O", "quadrupole_coupling_size_MHz": 3.18, "highest_NQR_line_MHz": 0.92}, "O8": {"Vzz_1e21_V_per_m2": 5.67, "asymmetry": 0.59, "isotope": "17O", "quadrupole_coupling_size_MHz": 3.51, "highest_NQR_line_MHz": 0.993}, "O9": {"Vzz_1e21_V_per_m2": 8.86, "asymmetry": 0.89, "isotope": "17O", "quadrupole_coupling_size_MHz": 5.48, "highest_NQR_line_MHz": 1.48}, "O10": {"Vzz_1e21_V_per_m2": 6.73, "asymmetry": 0.87, "isotope": "17O", "quadrupole_coupling_size_MHz": 4.16, "highest_NQR_line_MHz": 1.12}, "O11": {"Vzz_1e21_V_per_m2": 5.89, "asymmetry": 0.73, "isotope": "17O", "quadrupole_coupling_size_MHz": 3.64, "highest_NQR_line_MHz": 1.01}, "O12": {"Vzz_1e21_V_per_m2": 10.3, "asymmetry": 0.52, "isotope": "17O", "quadrupole_coupling_size_MHz": 6.36, "highest_NQR_line_MHz": 1.82}}}, "ground_state": {"method": "r²SCAN+U", "program": "dft", "energy_above_hull_meV_per_atom": 31, "magnetic_order": "antiferromagnetic"}, "notes_on_the_results": {"notes": ["By Löwdin's projections, Sb1's p orbital along the axis of Vzz holds 0.60 electrons, and the two across it 0.58 each on average; Sb2's p orbital along the axis of Vzz holds 0.59 electrons, and the two across it 0.59 each on average. These counts move charge from anions to cations, so they compare only between sites with like neighbours, and to about 0.03 electron. In our tests an imbalance of under 0.2 electron followed the gradient poorly.", "Where the asymmetry is near 1, Vzz's sign and axis say little.", "The remaining notes are on the crystal's structure and ground state.", "The electrons with a U may settle in several states, and this is the lowest that a search found in this cell."]}, "run_times": {"this_property": ["r²SCAN+U single point with electric field gradients (56 atoms, 60 k-points, spin-polarised): 7.3 min on 16 vCPUs (Intel Xeon).", "r²SCAN+U single point (56 atoms, 60 k-points, spin-polarised): 11 min on 16 vCPUs (Intel Xeon).", "Together these used 4.9 vCPU-hours."]}}